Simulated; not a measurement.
{"formula": "Mg2(BO3)F", "space_group": "Pnma", "property": "relaxed structure and formation energy", "method": {"name": "r²SCAN", "program": "dft", "known_error": "On oxides and halides in our tests, it missed measured formation enthalpies by 0.07 eV per atom and volumes by 1% on average. Its competing phases and elements may have used one too. Put on one zero, their energies agreed within 0.13 meV per atom in nine of ten, but about one magnetic run in fifty ended in another state."}, "notes": ["A learned potential took the relaxation's first steps, and DFT finished it. No distortion of lower symmetry was looked for, except any that an order of spins or orbitals brings, so the crystal may be unstable against one.", "The hull is built from a list of measured and predicted phases of these elements, in the same method. Most of those were relaxed by a learned potential and then loosely by DFT, which in a few left the potential's cell as it was.", "A label such as Mg1 counts that element's sites, in the structure's order.", "Our list of phases has no other structure of this formula, so none was compared.", "The gap in r²SCAN is typically 20 to 30% too narrow, by our tests."], "structure": {"cell": {"a": 9.328, "b": 3.091, "c": 9.41}, "sites": [["Mg", "4c", 0.1017, 0.25, 0.1813], ["Mg", "4c", 0.1345, 0.25, 0.57], ["B", "4c", 0.173, 0.25, 0.87], ["O", "4c", 0.0285, 0.25, 0.8571], ["O", "4c", 0.2387, 0.25, 0.0025], ["O", "4c", 0.2569, 0.25, 0.7483], ["F", "4c", 0.0081, 0.25, 0.39]], "relaxed_in": "r²SCAN", "before_relaxation": {"source": "a measured one from the Crystallography Open Database", "space_group": "Pnma", "cell": {"a": 9.33, "b": 3.098, "c": 9.39}, "sites": [["Mg", "4c", 0.099, 0.25, 0.181], ["Mg", "4c", 0.1345, 0.25, 0.571], ["B", "4c", 0.174, 0.25, 0.87], ["O", "4c", 0.029, 0.25, 0.858], ["O", "4c", 0.239, 0.25, 0.002], ["O", "4c", 0.259, 0.25, 0.748], ["F", "4c", 0.009, 0.25, 0.389]]}}, "values": {"formation_energy_eV_per_atom": -3.102, "energy_above_hull_meV_per_atom": 4, "cohesive_energy_eV_per_atom": 5.82, "band_gap_eV": 5.41, "gap_is_direct": false, "least_direct_gap_eV": 5.44, "density_g_per_cm3": 3.09, "volume_Å3_per_atom": 9.69, "magnetic_order": "none", "dimensions_of_bonding": 3, "is_polar": false, "nearest_neighbours_Å": {"B–O": 1.35, "Mg–O": 2.0, "Mg–F": 2.06}, "neighbours": {"Mg1": "5 O (2 at 2.00, 1 at 2.11 and 2 at 2.13 Å) and 1 F at 2.15 Å [MgO₅F octahedron, angles 82 to 103°]", "Mg2": "3 O (1 at 2.03 and 2 at 2.05 Å) and 3 F (1 at 2.06 and 2 at 2.07 Å) [MgO₃F₃ octahedron, angles 77 to 102°]", "B": "3 O (1 at 1.35 and 2 at 1.39 Å)", "O1": "1 B at 1.35 Å and 2 Mg at 2.00 Å", "O2 and O3": "1 B at 1.39 Å and 3 Mg at 2.03 to 2.13 Å", "F": "4 Mg (1 at 2.06, 2 at 2.07 and 1 at 2.15 Å)"}, "shortest_distances_of_other_pairs_Å": {"Mg–Mg": 3.09}, "lowest_mixture_of_other_formulas": [{"formula": "Mg5(BO3)3F", "space_group": "Pnma", "share_of_atoms": 0.643, "formation_energy_eV_per_atom": -2.975, "structure_is_from": "the Materials Project"}, {"formula": "Mg3(BO3)F3", "space_group": "P6_3/m", "share_of_atoms": 0.357, "formation_energy_eV_per_atom": -3.343, "structure_is_from": "the Materials Project"}], "energy_above_that_mixture_meV_per_atom": 4}, "measured": ["Measured at an unlisted temperature: a = 9.330 Å, b = 3.098 Å and c = 9.390 Å (Zhurnal Strukturnoi Khimii 12, 183, 1971; COD 1511118). The relaxed volume is the same. In the measured cell, the relaxed fractional coordinates put every atom within 0.03 Å of its measured place.", "Measured: volume 9.69 Å³/atom (diffraction)."], "notes_on_the_results": {"notes": ["Through its 5 O and 1 F, Mg1 shares edges with 4 Mg, and corners with 3 Mg (Mg–F–Mg 115 to 121°) and 5 B. Through its 3 O and 3 F, Mg2 shares edges with 6 Mg, and corners with 3 Mg (Mg–F–Mg 115 to 121°) and 3 B. Through its 3 O, B shares corners with 8 Mg.", "The formation energy is relative to hcp Mg, α-rhombohedral B, O₂ molecules and F₂ molecules.", "The relaxed crystal is itself among the listed phases, one from the Materials Project, and the Materials Project or the COD lists a sample in its space group.", "No moments survive from a start with parallel spins.", "The band gap is indirect, from a point near k = (0, 0.36, 0) to Γ. The least direct gap lies at Γ. Here k is in the reciprocal axes of the conventional cell."]}, "run_times": {"relaxation_and_ground_state": ["r²SCAN single point (28 atoms, 32 k-points, spin-polarised): 11 s on 4 vCPUs (AMD EPYC).", "r²SCAN single point (28 atoms, 144 k-points): 10 s on 16 vCPUs (AMD EPYC).", "r²SCAN relaxation (28 atoms, 32 k-points, 5 steps): 9 s on 16 vCPUs (AMD EPYC).", "r²SCAN single point with band energies (28 atoms, 32 k-points, bands at 66 k-points): 10 s on 16 vCPUs (AMD EPYC).", "r²SCAN single point with band energies (28 atoms, 32 k-points, bands at 22 k-points): 13 s on 4 vCPUs (AMD EPYC).", "Together these used 9.3 vCPU-minutes."]}}